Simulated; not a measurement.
{"formula": "K3Y2BiO6", "space_group": "C2/m", "property": "orbital make-up of the electronic states", "method": {"name": "r²SCAN, with Löwdin's projections of the states", "program": "our DFT code", "known_error": "In our tests on 61 crystals, our DFT code and VASP agreed within 0.05 eV on a centre and 1 point on a share nine times in ten, but another choice of orbitals often changes a share by 10 to 60% of itself, and typically moves a centre by 0.1 eV, or by 0.3 for an early metal's d and 0.7 for a metal's p."}, "notes": ["Our DFT code projects the states on free atoms' orbitals, made orthogonal by Löwdin's method, and our own script averages over energy, so counts and shares are approximate.", "A shell's centre is the mean energy of the middle 80% of its filled states, over all its element's atoms, and its marks are the means around their 10% and 90% points. Its count includes its share of the bonds, so a formally empty shell has one too.", "What a shell has below the lowest energy that is counted, as in the 2s bands of N, O and F, is left out, so its count can be short.", "Energies are from the valence-band top, and states are counted down to −12 eV, or −17 for K 3p and Bi 6s. A shell may have gaps between its marks, so its centre is a mean and needn't be a level. Weight in a distant band can pull a mark far out, and the centre too.", "The shares of the highest filled and the lowest empty state are means over any states that are degenerate with them. Those within 0.3 eV can differ, since a flatter band nearby can outweigh that state.", "The rest of the states lies in shells that aren't named, such as most elements' outer s, or in no orbital, as between the atoms. Most metals' empty p shells aren't projected on, so their neighbours' counts and shares take in part of that weight.", "The d shell of Y is wide enough to take in part of the neighbours' states, so its weight in the filled states can be too high.", "These states are calculated without spin–orbit coupling, which would split Bi 6p.", "The remaining notes are on the crystal's structure and ground state.", "With spin–orbit coupling a gap in r²SCAN is usually too narrow, so it needn't be nearer the real one than the gap without."], "values": {"filled_shells": {"K 3p": {"electrons_per_atom": 5.9, "centre_eV": -12.98, "lower_mark_eV": -13.3, "upper_mark_eV": -12.8}, "Y 4d": {"electrons_per_atom": 1.2, "centre_eV": -2.52, "lower_mark_eV": -4.0, "upper_mark_eV": -1.3}, "Bi 6s": {"electrons_per_atom": 1.8, "centre_eV": -8.24, "lower_mark_eV": -9.5, "upper_mark_eV": -0.1}, "Bi 6p": {"electrons_per_atom": 1.4, "centre_eV": -3.48, "lower_mark_eV": -3.8, "upper_mark_eV": -2.7}, "O 2p": {"electrons_per_atom": 5.1, "centre_eV": -1.96, "lower_mark_eV": -3.3, "upper_mark_eV": -1.0}}, "shares_within_0.3_eV_of_the_valence_band_top_percent": {"O 2p": 72, "Bi 6s": 17, "Y 4d": 7, "the rest": 4}, "shares_within_0.3_eV_of_the_conduction_band_bottom_percent": {"Bi 6p": 55, "O 2p": 23, "Y 4d": 4, "the rest": 19}, "shares_of_the_highest_filled_state_percent": {"O 2p": 74, "Bi 6s": 16, "Y 4d": 5, "the rest": 5}, "shares_of_the_lowest_empty_state_percent": {"Bi 6p": 48, "O 2p": 29, "the rest": 23}}, "structure": {"cell": {"a": 6.061, "b": 10.497, "c": 6.522, "beta": 108.06}, "sites": [["K", "2a", 0, 0, 0], ["K", "4g", 0, 0.3356, 0], ["Y", "4h", 0, 0.1668, 0.5], ["Bi", "2d", 0, 0.5, 0.5], ["O", "4i", 0.2163, 0, 0.6912], ["O", "8j", 0.2376, 0.3262, 0.6915]], "relaxed_in": "r²SCAN", "starting_structure": "a calculated one from the Alexandria database"}, "ground_state": {"method": "r²SCAN", "program": "our DFT code", "energy_above_hull_meV_per_atom": 25, "magnetic_order": "none"}, "notes_on_the_results": {"notes": ["The highest energy at which K 3p holds most of the states is −12.72 eV, and the next band begins 3.25 eV above that.", "The remaining notes are on the crystal's structure and ground state.", "Without spin–orbit coupling, a wide gap in r²SCAN of an oxide of Bi is typically within about 10% of the measured edge of absorption."]}, "run_times": {"this_property": ["Our DFT code, r²SCAN single point with density of states (12 atoms, 100 k-points, 1,089-point k-mesh for the density of states): 41 s on 16 vCPUs (Intel Xeon)."]}}